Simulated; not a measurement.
{"formula": "AuGeAs2", "space_group": "I-42d", "property": "Mössbauer parameters", "of": {"nucleus": "197Au"}, "method": {"name": "r²SCAN", "program": "dft", "known_error": "Those of linear gold(I) were 11 to 38% too small, and those of square-planar gold(III) up to 1.9 mm/s off, most of all where the measured one is near zero."}, "notes": ["Spin–orbit coupling is left out, which can move the gradients at and beside Au. In our tests it moved some heavy elements' by next to nothing, and Bi's in Bi₂Se₃ by over half."], "values": {"sites": {"Au": {"isomer_shift_mm_per_s": null, "quadrupole_splitting_mm_per_s": 0.94, "Vzz_1e21_V_per_m2": 8.85, "asymmetry": 0, "Vzz_axis": "along c"}}}, "structure": {"cell": {"a": 5.838, "c": 11.142}, "sites": [["Au", "4a", 0, 0, 0], ["Ge", "4b", 0, 0, 0.5], ["As", "8d", 0.256, 0.25, 0.125]], "relaxed_in": "r²SCAN", "starting_structure": "a calculated one from the Alexandria database"}, "ground_state": {"method": "r²SCAN", "program": "dft", "energy_above_hull_meV_per_atom": 129, "magnetic_order": "none"}, "notes_on_the_results": {"notes": ["The parameters are for atoms at rest. Velocities are for the γ ray of 77.3 keV. The splitting has the sign of eQVzz, for the ground level's tabulated quadrupole moment Q of +547 mb (Stone, IAEA, INDC(NDS)-0833, 2021).", "At Au the isomer shift comes out as +1.97 mm/s.", "By Löwdin's projections in the DFT code, Au's d orbitals hold 9.60 electrons, and dxy + dx²−y² − (dxz + dyz)/2 − dz² is −0.04, with z along the axis of Vzz. These counts move charge from anions to cations, so they compare only between sites with like neighbours, and to about 0.03 electron. A positive imbalance makes Vzz more positive, but uneven p orbitals, which aren't counted, often outweigh it.", "The isomer shift is against a source in Pt, from the density at the nucleus by a straight line that is fitted to the measured shifts of 12 sites. It misses those by nearly a fifth of their range, so the shift isn't given as a value."]}, "run_times": {"this_property": ["r²SCAN single point with electric field gradients (8 atoms, 2,000 k-points): 1.7 min on 4 vCPUs (Intel Xeon).", "r²SCAN single point with electric field gradients on a coarser k-mesh as a check (8 atoms, 972 k-points): 50 s on 4 vCPUs (Intel Xeon).", "r²SCAN single point (8 atoms, 432 k-points): 51 s on 4 vCPUs (Intel Xeon).", "Together these used 14 vCPU-minutes."]}}